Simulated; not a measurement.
{"series": "on bare W(110): first MCl₅ dissociates at its bond to Cl; and in this step the fragment gives Cl to the face", "what_changes": "the central atom M", "about": "These values are gathered from the members' own records, and the series may have further members that aren't given here. A pair of members is compared in the methods that have both. The methods disagree on it if two put it in opposite orders, each by more than any stated margin, and it's otherwise too close to tell if one is within that margin. Signs are counted likewise. A percentage is null where the mean size is within the margin. Agreement between methods doesn't show that they're right.", "quantities": [{"quantity": "the barrier from the lowest earlier minimum on the surface to the saddle, in eV", "methods_and_checks": ["Plane-wave PAW DFT on slabs in the DFT code, with no zero-point terms. A learned potential proposed the structures, r²SCAN+rVV10 converged them, and any other method is a single point on those. This sort of step hasn't been checked against measurements. Where 17 of our saddles' energies from the gas were set against experiments, mostly for small molecules on silicon and metals, r²SCAN+rVV10 was off by 0.38 eV on average (70% of their mean size), and too low in 16. On the same structures the error was 0.30 eV (55%) in rev-vdW-DF2, 0.28 eV (51%) in RPBE. RPBE has no dispersion term, so can put a state that dispersion binds, as it does a large adsorbed molecule, far too high. The methods' agreement is therefore also counted without it."], "members": [{"member": "Mo", "note": "Its own record lists a doubt.", "r²SCAN+rVV10": 0.09, "rev-vdW-DF2": 0.07, "RPBE": 0.0}, {"member": "W", "note": "Its own record lists a doubt.", "r²SCAN+rVV10": 0.0, "rev-vdW-DF2": 0.01, "RPBE": 0.01}], "agreement": {"margin": 0.03, "all methods but RPBE": {"on_each_member's_sign": {"agree": 1, "disagree": 0, "too_close_to_tell": 1}, "on_each_pair's_order": {"agree": 1, "disagree": 0}}, "all methods": {"on_each_member's_sign": {"agree": 0, "disagree": 0, "too_close_to_tell": 2}, "on_each_pair's_order": {"agree": 0, "disagree": 0, "too_close_to_tell": 1}}, "rev-vdW-DF2 against r²SCAN+rVV10": {"on_each_member's_sign": {"agree": 1, "disagree": 0, "too_close_to_tell": 1}, "on_each_pair's_order": {"agree": 1, "disagree": 0}, "mean_difference": -0.005, "mean_absolute_difference_as_percent_of_the_mean_size": 33.3, "mean_absolute_difference_in_changes_between_members_as_percent_of_their_mean_size": 33.3}, "RPBE against r²SCAN+rVV10": {"on_each_member's_sign": {"agree": 0, "disagree": 0, "too_close_to_tell": 2}, "on_each_pair's_order": {"agree": 0, "disagree": 0, "too_close_to_tell": 1}, "mean_difference": -0.04, "mean_absolute_difference_as_percent_of_the_mean_size": 111.1, "mean_absolute_difference_in_changes_between_members_as_percent_of_their_mean_size": 111.1}}}, {"quantity": "the largest rise on the whole way from the reactants to the products, any desorption included, in eV", "methods_and_checks": ["Plane-wave PAW DFT on slabs in the DFT code, with no zero-point terms. A learned potential proposed the structures, r²SCAN+rVV10 converged them, and any other method is a single point on those. This sort of step hasn't been checked against measurements. Where 17 of our saddles' energies from the gas were set against experiments, mostly for small molecules on silicon and metals, r²SCAN+rVV10 was off by 0.38 eV on average (70% of their mean size), and too low in 16. On the same structures the error was 0.30 eV (55%) in rev-vdW-DF2, 0.28 eV (51%) in RPBE. RPBE has no dispersion term, so can put a state that dispersion binds, as it does a large adsorbed molecule, far too high. The methods' agreement is therefore also counted without it."], "members": [{"member": "Mo", "note": "Its own record lists a doubt.", "r²SCAN+rVV10": 0.09, "rev-vdW-DF2": 0.07, "RPBE": 0.0}, {"member": "W", "note": "Its own record lists a doubt.", "r²SCAN+rVV10": 0.0, "rev-vdW-DF2": 0.01, "RPBE": 0.01}], "agreement": {"margin": 0.03, "all methods but RPBE": {"on_each_member's_sign": {"agree": 1, "disagree": 0, "too_close_to_tell": 1}, "on_each_pair's_order": {"agree": 1, "disagree": 0}}, "all methods": {"on_each_member's_sign": {"agree": 0, "disagree": 0, "too_close_to_tell": 2}, "on_each_pair's_order": {"agree": 0, "disagree": 0, "too_close_to_tell": 1}}, "rev-vdW-DF2 against r²SCAN+rVV10": {"on_each_member's_sign": {"agree": 1, "disagree": 0, "too_close_to_tell": 1}, "on_each_pair's_order": {"agree": 1, "disagree": 0}, "mean_difference": -0.005, "mean_absolute_difference_as_percent_of_the_mean_size": 33.3, "mean_absolute_difference_in_changes_between_members_as_percent_of_their_mean_size": 33.3}, "RPBE against r²SCAN+rVV10": {"on_each_member's_sign": {"agree": 0, "disagree": 0, "too_close_to_tell": 2}, "on_each_pair's_order": {"agree": 0, "disagree": 0, "too_close_to_tell": 1}, "mean_difference": -0.04, "mean_absolute_difference_as_percent_of_the_mean_size": 111.1, "mean_absolute_difference_in_changes_between_members_as_percent_of_their_mean_size": 111.1}}}, {"quantity": "the reaction energy, in eV", "methods_and_checks": ["Plane-wave PAW DFT on slabs in the DFT code, with no zero-point terms. A learned potential proposed the structures, r²SCAN+rVV10 converged them, and any other method is a single point on those. This sort of step hasn't been checked against measurements. Where 17 of our saddles' energies from the gas were set against experiments, mostly for small molecules on silicon and metals, r²SCAN+rVV10 was off by 0.38 eV on average (70% of their mean size), and too low in 16. On the same structures the error was 0.30 eV (55%) in rev-vdW-DF2, 0.28 eV (51%) in RPBE. RPBE has no dispersion term, so can put a state that dispersion binds, as it does a large adsorbed molecule, far too high. The methods' agreement is therefore also counted without it."], "members": [{"member": "Mo", "note": "Its own record lists a doubt.", "r²SCAN+rVV10": -0.15, "rev-vdW-DF2": -0.12, "RPBE": -0.12}, {"member": "W", "note": "Its own record lists a doubt.", "r²SCAN+rVV10": 0.07, "rev-vdW-DF2": 0.16, "RPBE": 0.15}], "agreement": {"margin": 0.03, "all methods but RPBE": {"on_each_member's_sign": {"agree": 2, "disagree": 0}, "on_each_pair's_order": {"agree": 1, "disagree": 0}}, "all methods": {"on_each_member's_sign": {"agree": 2, "disagree": 0}, "on_each_pair's_order": {"agree": 1, "disagree": 0}}, "rev-vdW-DF2 against r²SCAN+rVV10": {"on_each_member's_sign": {"agree": 2, "disagree": 0}, "on_each_pair's_order": {"agree": 1, "disagree": 0}, "mean_difference": 0.06, "mean_absolute_difference_as_percent_of_the_mean_size": 54.5, "mean_absolute_difference_in_changes_between_members_as_percent_of_their_mean_size": 27.3}, "RPBE against r²SCAN+rVV10": {"on_each_member's_sign": {"agree": 2, "disagree": 0}, "on_each_pair's_order": {"agree": 1, "disagree": 0}, "mean_difference": 0.055, "mean_absolute_difference_as_percent_of_the_mean_size": 50.0, "mean_absolute_difference_in_changes_between_members_as_percent_of_their_mean_size": 22.7}}}]}